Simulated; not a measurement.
{"material": "amorphous Dy₂Ti₂O₇ on Ge₇Sn", "family": "amorphous insulators on silicon, germanium and other cubic channels", "design": {"channel": "Ge7Sn", "host": "Dy", "guest": "Ti", "share": 0.5, "nitrogen": 0}, "what": "one periodic stack of amorphous Dy₂Ti₂O₇ and Ge₇Sn(001), with two interfaces", "formula": "Dy24Sn12Ti24Ge76O100", "method": "A stack is periodic, with two abrupt interfaces on Ge₇Sn(001), and has no native oxide, interlayer, hydrogen or fixed charge. The insulator has just enough extra anions to take the electrons of the faces' cut bonds. The channel is an unstrained, ordered cell of eight atoms, and not a random alloy. The insulator was melted and quenched between the faces by the learned potential PET-MAD, with every mass set to 25 u, under restraints that keep the channel whole, its back bonds free of anions, the anions apart and the film unpolarised. Then r²SCAN relaxed it for up to about eight steps at one k-point, with the channel's inner planes held, and lined up the two sides by the potentials at their atoms. The insulator's edges are medians over 6 cells of the glass alone, which PET-MAD quenched and r²SCAN relaxed. They are from PBE0 with 1/ε∞ of exact exchange, in one snapshot of PET-MAD's zero-point and 300 K vibrations. The channel's edges are HSE06's at r²SCAN's lattice, with the valence edge raised as spin–orbit coupling raises r²SCAN's. The code is our DFT code, but for the channel's lattice and spin–orbit shift and the glass's ε∞, which are VASP's.", "check_against_measurements": {"summary": "This method failed its check, against internal photoemission from one group on 12 channels and photoemission from seven groups on silicon. Between channels, a change in the insulator's conduction edge over the channel's valence edge was 0.68 eV off (root mean square), where 0.5 was allowed and predicting no change gives 0.70. A change of insulator was 0.69 eV off for electrons, against 0.64, and 0.87 for holes, against 0.92. Without silica, both were about twice as far off as predicting no change. Against internal photoemission, the conduction edges of insulators other than silica lay 0.5 eV too low on silicon, on average, and 0.5 eV too high on germanium. Barriers for holes were 0.7 eV too high on average, and Al₂O₃'s and HfO₂'s on silicon 0.9 to 2.3 eV too high. Nine of the alloy channels weren't compared, SiGe among them. The channel's gap, which the barrier for electrons subtracts, is unchecked, as are the density, the permittivity and the bonds.", "properties": {}}, "known_limit": "Where our DFT code holds a lanthanide's 4f shell in the core, it uses pslibrary's PAW files with an added f projector. That projector was set by agreement with VASP, so a repeat in VASP isn't wholly independent.", "caveats": ["The potential feels no long-range field, and it sets where the ions near the interface end up, and so the interface's dipole. Melting eight pairs again in r²SCAN moved their mean barriers by up to 0.7 eV, and the standard errors leave that out.", "A stack has a gap if r²SCAN gives it over 0.3 eV at its one k-point. The others are averaged in, and the mean is unsound if they are the majority.", "The learned potential treated Dy as Y. DFT has Dy with its 4f shell in the core, so the edges leave out any 4f levels.", "By our own rule, a cell is partly crystallised if its cations' strongest Bragg peak is over half a perfect crystal's. Glassy ones have 0.15 to 0.4 of it, and some lie between.", "The hybrid's gaps of these glasses can miss those of real films by about 2 eV either way. Silica's is 9.9 eV against a measured 8.9 (Afanas'ev and Stesmans, 2000)."], "caution": "Some of these results are doubtful; see the notes after them.", "this_stack": {"electron_barrier_ev": 2.559, "hole_barrier_ev": 2.54, "r2scan_gap_at_one_k_point_ev": 0.582}, "mean_of_all_stacks": {"electron_barrier_ev": 2.353, "hole_barrier_ev": 2.746, "percent_with_a_gap": 90.0}, "partly_crystallised": false, "strongest_bragg_peak_of_the_cations": 0.167, "mean_atom_of_the_channel_faces": {"bonds_to_insulator_anions": 2.0, "bonds_to_insulator_cations": 0.0, "bonds_along_the_face": 0.0, "share_with_under_four_bonds": 0.0}, "largest_force_left_ev_angstrom": 0.221, "quench_ps": 13.8, "structure_from_learned_potential": {"lattice_angstrom": [[11.592, 0.0, 0.0], [0.0, 11.592, 0.0], [0.0, 0.0, 32.425]], "sites_fractional": [["Ge", 0.9699, 0.9613, 0.465], ["Ge", 0.2834, 0.2627, 0.4535], ["Ge", 0.9853, 0.4678, 0.4462], ["Ge", 0.2589, 0.7813, 0.4449], ["Ge", 0.4687, 0.9818, 0.4445], ["Ge", 0.7666, 0.2682, 0.4482], ["Ge", 0.4794, 0.4767, 0.451], ["Ge", 0.7467, 0.7814, 0.4469], ["Ge", 0.1334, 0.3632, 0.4069], ["Sn", 0.3686, 0.129, 0.3973], ["Ge", 0.1085, 0.8797, 0.4059], ["Sn", 0.3737, 0.6266, 0.4042], ["Ge", 0.6224, 0.3754, 0.4054], ["Sn", 0.8849, 0.1123, 0.409], ["Ge", 0.6179, 0.8852, 0.4008], ["Sn", 0.8722, 0.628, 0.4063], ["Ge", 0.0059, 0.2487, 0.3601], ["Ge", 0.2342, 0.9925, 0.3573], ["Ge", 0.0013, 0.7523, 0.3584], ["Ge", 0.2445, 0.4939, 0.3593], ["Ge", 0.5087, 0.2568, 0.3568], ["Ge", 0.7487, 0.0007, 0.3583], ["Ge", 0.5041, 0.7528, 0.3573], ["Ge", 0.7439, 0.4978, 0.3592], ["Ge", 0.125, 0.125, 0.3143], ["Ge", 0.375, 0.375, 0.3143], ["Ge", 0.125, 0.625, 0.3143], ["Ge", 0.375, 0.875, 0.3143], ["Ge", 0.625, 0.125, 0.3143], ["Ge", 0.875, 0.375, 0.3143], ["Ge", 0.625, 0.625, 0.3143], ["Ge", 0.875, 0.875, 0.3143], ["Ge", 0.0041, 0.9959, 0.2711], ["Ge", 0.2459, 0.2541, 0.2711], ["Ge", 0.0041, 0.4959, 0.2711], ["Ge", 0.2459, 0.7541, 0.2711], ["Ge", 0.5041, 0.9959, 0.2711], ["Ge", 0.7459, 0.2541, 0.2711], ["Ge", 0.5041, 0.4959, 0.2711], ["Ge", 0.7459, 0.7541, 0.2711], ["Ge", 0.125, 0.375, 0.2249], ["Sn", 0.375, 0.125, 0.2249], ["Ge", 0.125, 0.875, 0.2249], ["Sn", 0.375, 0.625, 0.2249], ["Ge", 0.625, 0.375, 0.2249], ["Sn", 0.875, 0.125, 0.2249], ["Ge", 0.625, 0.875, 0.2249], ["Sn", 0.875, 0.625, 0.2249], ["Ge", 0.0041, 0.2541, 0.1787], ["Ge", 0.2459, 0.9959, 0.1787], ["Ge", 0.0041, 0.7541, 0.1787], ["Ge", 0.2459, 0.4959, 0.1787], ["Ge", 0.5041, 0.2541, 0.1787], ["Ge", 0.7459, 0.9959, 0.1787], ["Ge", 0.5041, 0.7541, 0.1787], ["Ge", 0.7459, 0.4959, 0.1787], ["Ge", 0.125, 0.125, 0.1355], ["Ge", 0.375, 0.375, 0.1355], ["Ge", 0.125, 0.625, 0.1355], ["Ge", 0.375, 0.875, 0.1355], ["Ge", 0.625, 0.125, 0.1355], ["Ge", 0.875, 0.375, 0.1355], ["Ge", 0.625, 0.625, 0.1355], ["Ge", 0.875, 0.875, 0.1355], ["Ge", 0.0099, 0.9967, 0.0899], ["Ge", 0.2417, 0.2549, 0.0931], ["Ge", 0.0098, 0.4938, 0.0913], ["Ge", 0.2477, 0.7525, 0.0905], ["Ge", 0.5091, 0.997, 0.0901], ["Ge", 0.7454, 0.2551, 0.0898], ["Ge", 0.506, 0.5024, 0.089], ["Ge", 0.7395, 0.7608, 0.0911], ["Ge", 0.1316, 0.373, 0.0437], ["Sn", 0.3759, 0.1333, 0.0479], ["Ge", 0.1387, 0.8797, 0.0429], ["Sn", 0.3835, 0.6397, 0.0405], ["Ge", 0.6323, 0.3842, 0.042], ["Sn", 0.8821, 0.1298, 0.0432], ["Ge", 0.6318, 0.8845, 0.0397], ["Sn", 0.8778, 0.631, 0.0498], ["Ge", 0.9881, 0.2808, 0.9949], ["Ge", 0.2793, 0.9903, 0.9961], ["Ge", 0.9938, 0.769, 0.0022], ["Ge", 0.28, 0.4725, 0.0001], ["Ge", 0.4927, 0.2711, 0.001], ["Ge", 0.7905, 0.9802, 0.9919], ["Ge", 0.4884, 0.7913, 0.9909], ["Ge", 0.7773, 0.4977, 0.997], ["O", 0.5035, 0.0521, 0.4911], ["Ti", 0.072, 0.1041, 0.6709], ["Dy", 0.5986, 0.9009, 0.6922], ["O", 0.4443, 0.0133, 0.8733], ["Dy", 0.123, 0.962, 0.5719], ["O", 0.6036, 0.3382, 0.728], ["O", 0.1188, 0.7956, 0.8883], ["O", 0.6529, 0.0394, 0.6417], ["Ti", 0.2952, 0.9191, 0.6729], ["O", 0.6599, 0.3599, 0.8261], ["O", 0.5056, 0.1607, 0.8025], ["O", 0.8221, 0.9021, 0.5819], ["O", 0.5279, 0.892, 0.7909], ["O", 0.0399, 0.1908, 0.8661], ["Dy", 0.3147, 0.346, 0.7692], ["O", 0.7738, 0.3232, 0.9039], ["O", 0.2128, 0.033, 0.9499], ["O", 0.8736, 0.1452, 0.5743], ["Ti", 0.6547, 0.1996, 0.8123], ["O", 0.3277, 0.3961, 0.6361], ["O", 0.8313, 0.883, 0.4787], ["O", 0.1561, 0.531, 0.6771], ["Ti", 0.3968, 0.6039, 0.5913], ["O", 0.5486, 0.1756, 0.9662], ["O", 0.9589, 0.973, 0.8113], ["O", 0.3856, 0.2201, 0.7151], ["O", 0.2167, 0.5033, 0.9519], ["O", 0.3674, 0.6316, 0.6474], ["Dy", 0.5942, 0.0765, 0.9115], ["O", 0.5666, 0.0703, 0.7201], ["Dy", 0.8351, 0.0341, 0.6296], ["O", 0.9433, 0.5786, 0.5686], ["O", 0.2766, 0.8514, 0.6195], ["O", 0.0303, 0.707, 0.9537], ["O", 0.7276, 0.2216, 0.4987], ["O", 0.0524, 0.5427, 0.8862], ["O", 0.6143, 0.7265, 0.7258], ["Ti", 0.4325, 0.8769, 0.5966], ["Ti", 0.6555, 0.6089, 0.5225], ["Ti", 0.9778, 0.8641, 0.6923], ["O", 0.8924, 0.8664, 0.9749], ["O", 0.0643, 0.7756, 0.579], ["Dy", 0.8632, 0.0316, 0.7595], ["O", 0.6487, 0.7461, 0.4886], ["Ti", 0.7439, 0.5139, 0.8103], ["Dy", 0.896, 0.4723, 0.9099], ["O", 0.8262, 0.9186, 0.687], ["Ti", 0.5385, 0.2187, 0.704], ["O", 0.7033, 0.7025, 0.5656], ["O", 0.368, 0.8777, 0.4625], ["O", 0.9891, 0.1964, 0.7737], ["O", 0.7434, 0.1663, 0.7713], ["O", 0.5999, 0.7246, 0.8371], ["Dy", 0.6853, 0.8804, 0.54], ["O", 0.5982, 0.5494, 0.7843], ["Ti", 0.603, 0.3872, 0.6078], ["Ti", 0.7741, 0.2546, 0.5507], ["O", 0.0176, 0.2265, 0.9452], ["O", 0.0285, 0.972, 0.6377], ["O", 0.0231, 0.3889, 0.619], ["O", 0.0196, 0.508, 0.4978], ["O", 0.3047, 0.9754, 0.5518], ["O", 0.5626, 0.7309, 0.951], ["Ti", 0.6335, 0.3796, 0.8817], ["Dy", 0.3565, 0.4223, 0.9056], ["O", 0.2697, 0.7374, 0.9441], ["O", 0.0142, 0.0345, 0.714], ["Ti", 0.3839, 0.093, 0.5302], ["Dy", 0.5812, 0.5217, 0.7181], ["O", 0.4011, 0.9131, 0.9712], ["O", 0.7126, 0.1241, 0.8584], ["O", 0.1294, 0.4025, 0.7773], ["O", 0.8722, 0.4291, 0.7952], ["Ti", 0.5188, 0.8776, 0.8482], ["O", 0.5215, 0.2685, 0.888], ["O", 0.9323, 0.3271, 0.5471], ["O", 0.2546, 0.257, 0.9045], ["O", 0.0376, 0.9786, 0.5115], ["O", 0.3942, 0.3781, 0.9769], ["O", 0.757, 0.5364, 0.8658], ["O", 0.8763, 0.3686, 0.4633], ["Ti", 0.999, 0.2438, 0.5963], ["Ti", 0.9829, 0.8406, 0.9134], ["Ti", 0.6555, 0.758, 0.7799], ["O", 0.4165, 0.0296, 0.6342], ["Ti", 0.0645, 0.3937, 0.6726], ["O", 0.5362, 0.5314, 0.4969], ["O", 0.7357, 0.4175, 0.5634], ["Dy", 0.1942, 0.7729, 0.7636], ["O", 0.3948, 0.7879, 0.8603], ["O", 0.5209, 0.2492, 0.645], ["O", 0.2162, 0.0532, 0.8689], ["Ti", 0.9824, 0.3476, 0.7665], ["O", 0.7635, 0.0492, 0.9447], ["O", 0.2982, 0.6255, 0.7894], ["O", 0.1882, 0.7265, 0.4872], ["O", 0.2767, 0.1758, 0.7929], ["O", 0.2385, 0.9424, 0.7816], ["Dy", 0.9196, 0.7884, 0.8118], ["O", 0.5045, 0.4886, 0.5819], ["O", 0.1788, 0.8193, 0.6919], ["O", 0.944, 0.1893, 0.6482], ["O", 0.5423, 0.9796, 0.5683], ["O", 0.4042, 0.899, 0.7105], ["Ti", 0.5447, 0.1056, 0.6097], ["O", 0.3968, 0.4752, 0.7198], ["Dy", 0.8788, 0.7334, 0.6003], ["O", 0.2443, 0.5926, 0.5797], ["O", 0.8993, 0.4043, 0.9794], ["O", 0.9927, 0.994, 0.9096], ["Dy", 0.6848, 0.7078, 0.9008], ["O", 0.7656, 0.5669, 0.9487], ["Ti", 0.1741, 0.6441, 0.9196], ["O", 0.757, 0.8731, 0.7761], ["O", 0.0726, 0.6894, 0.8041], ["O", 0.4404, 0.7351, 0.5657], ["Dy", 0.4376, 0.608, 0.8335], ["O", 0.1495, 0.2641, 0.6789], ["O", 0.349, 0.3928, 0.8333], ["Dy", 0.2881, 0.8936, 0.9022], ["O", 0.7836, 0.559, 0.4997], ["O", 0.2798, 0.5823, 0.8788], ["Dy", 0.1568, 0.7035, 0.6373], ["O", 0.2768, 0.1754, 0.498], ["O", 0.9902, 0.8202, 0.7434], ["Dy", 0.1541, 0.5408, 0.8274], ["Dy", 0.3164, 0.2092, 0.6414], ["O", 0.8672, 0.7806, 0.8825], ["O", 0.6295, 0.8929, 0.8891], ["O", 0.374, 0.378, 0.4695], ["Dy", 0.3679, 0.1842, 0.8527], ["O", 0.9738, 0.7324, 0.6578], ["O", 0.5248, 0.8277, 0.6346], ["Ti", 0.3147, 0.501, 0.6736], ["Ti", 0.8848, 0.4751, 0.535], ["Dy", 0.1146, 0.6376, 0.5358], ["O", 0.642, 0.4646, 0.6503], ["O", 0.13, 0.1591, 0.5978], ["Dy", 0.1154, 0.0764, 0.8101], ["O", 0.5304, 0.5038, 0.8888], ["O", 0.9562, 0.3877, 0.7117], ["O", 0.7895, 0.6578, 0.7913], ["O", 0.4168, 0.1829, 0.5739], ["Ti", 0.1413, 0.1489, 0.9074], ["Dy", 0.8744, 0.1425, 0.8959], ["O", 0.2287, 0.06, 0.6759], ["O", 0.6537, 0.223, 0.5852], ["Dy", 0.4026, 0.0348, 0.763]]}, "structure_after_r2scan": {"lattice_angstrom": [[11.592, 0.0, 0.0], [0.0, 11.592, 0.0], [0.0, 0.0, 32.425]], "sites_fractional": [["Ge", 0.978, 0.9582, 0.4625], ["Ge", 0.2952, 0.2528, 0.4514], ["Ge", 0.9859, 0.4573, 0.4476], ["Ge", 0.2615, 0.777, 0.4455], ["Ge", 0.485, 0.9638, 0.4428], ["Ge", 0.7623, 0.2654, 0.4509], ["Ge", 0.4774, 0.4743, 0.4518], ["Ge", 0.7578, 0.7763, 0.4434], ["Ge", 0.1347, 0.3545, 0.4082], ["Sn", 0.384, 0.1182, 0.398], ["Ge", 0.1135, 0.875, 0.4061], ["Sn", 0.3724, 0.6219, 0.4045], ["Ge", 0.6229, 0.3739, 0.4072], ["Sn", 0.8807, 0.1122, 0.411], ["Ge", 0.6269, 0.873, 0.3972], ["Sn", 0.8798, 0.6183, 0.4061], ["Ge", 0.0035, 0.2462, 0.3602], ["Ge", 0.2366, 0.9938, 0.3577], ["Ge", 0.0032, 0.7517, 0.3579], ["Ge", 0.2421, 0.4903, 0.3591], ["Ge", 0.5105, 0.2571, 0.3564], ["Ge", 0.7503, 0.0011, 0.3572], ["Ge", 0.5014, 0.7475, 0.3562], ["Ge", 0.7426, 0.4959, 0.3592], ["Ge", 0.125, 0.125, 0.3143], ["Ge", 0.375, 0.375, 0.3143], ["Ge", 0.125, 0.625, 0.3143], ["Ge", 0.375, 0.875, 0.3143], ["Ge", 0.625, 0.125, 0.3143], ["Ge", 0.875, 0.375, 0.3143], ["Ge", 0.625, 0.625, 0.3143], ["Ge", 0.875, 0.875, 0.3143], ["Ge", 0.0041, 0.9959, 0.2711], ["Ge", 0.2459, 0.2541, 0.2711], ["Ge", 0.0041, 0.4959, 0.2711], ["Ge", 0.2459, 0.7541, 0.2711], ["Ge", 0.5041, 0.9959, 0.2711], ["Ge", 0.7459, 0.2541, 0.2711], ["Ge", 0.5041, 0.4959, 0.2711], ["Ge", 0.7459, 0.7541, 0.2711], ["Ge", 0.125, 0.375, 0.2249], ["Sn", 0.375, 0.125, 0.2249], ["Ge", 0.125, 0.875, 0.2249], ["Sn", 0.375, 0.625, 0.2249], ["Ge", 0.625, 0.375, 0.2249], ["Sn", 0.875, 0.125, 0.2249], ["Ge", 0.625, 0.875, 0.2249], ["Sn", 0.875, 0.625, 0.2249], ["Ge", 0.0041, 0.2541, 0.1787], ["Ge", 0.2459, 0.9959, 0.1787], ["Ge", 0.0041, 0.7541, 0.1787], ["Ge", 0.2459, 0.4959, 0.1787], ["Ge", 0.5041, 0.2541, 0.1787], ["Ge", 0.7459, 0.9959, 0.1787], ["Ge", 0.5041, 0.7541, 0.1787], ["Ge", 0.7459, 0.4959, 0.1787], ["Ge", 0.125, 0.125, 0.1355], ["Ge", 0.375, 0.375, 0.1355], ["Ge", 0.125, 0.625, 0.1355], ["Ge", 0.375, 0.875, 0.1355], ["Ge", 0.625, 0.125, 0.1355], ["Ge", 0.875, 0.375, 0.1355], ["Ge", 0.625, 0.625, 0.1355], ["Ge", 0.875, 0.875, 0.1355], ["Ge", 0.0082, 0.9983, 0.0909], ["Ge", 0.2405, 0.2535, 0.0939], ["Ge", 0.0083, 0.4942, 0.0925], ["Ge", 0.2455, 0.7516, 0.0913], ["Ge", 0.5071, 0.9981, 0.0914], ["Ge", 0.7431, 0.2556, 0.0909], ["Ge", 0.5046, 0.5037, 0.0896], ["Ge", 0.7383, 0.7604, 0.0922], ["Ge", 0.1267, 0.3707, 0.0453], ["Sn", 0.3716, 0.1299, 0.0488], ["Ge", 0.1327, 0.8772, 0.0444], ["Sn", 0.3781, 0.6368, 0.0408], ["Ge", 0.6281, 0.383, 0.0433], ["Sn", 0.8764, 0.1286, 0.0446], ["Ge", 0.6264, 0.8832, 0.042], ["Sn", 0.8752, 0.6294, 0.0511], ["Ge", 0.9803, 0.28, 0.9978], ["Ge", 0.272, 0.9861, 0.9989], ["Ge", 0.9851, 0.7696, 0.0043], ["Ge", 0.2729, 0.4695, 0.0023], ["Ge", 0.4862, 0.27, 0.0039], ["Ge", 0.7807, 0.9782, 0.9957], ["Ge", 0.4851, 0.7897, 0.9944], ["Ge", 0.7735, 0.4968, 0.9996], ["O", 0.5344, 0.0095, 0.4922], ["Ti", 0.0533, 0.0876, 0.6718], ["Dy", 0.5771, 0.897, 0.6938], ["O", 0.4288, 0.0053, 0.8779], ["Dy", 0.1129, 0.9607, 0.573], ["O", 0.585, 0.3319, 0.7319], ["O", 0.1091, 0.7902, 0.8898], ["O", 0.6237, 0.0184, 0.6412], ["Ti", 0.2961, 0.9003, 0.6729], ["O", 0.6436, 0.3549, 0.8306], ["O", 0.4912, 0.1511, 0.8074], ["O", 0.7959, 0.9086, 0.5792], ["O", 0.5122, 0.8865, 0.7946], ["O", 0.0244, 0.1843, 0.8697], ["Dy", 0.2966, 0.3402, 0.7728], ["O", 0.7596, 0.3198, 0.9086], ["O", 0.2025, 0.0265, 0.9533], ["O", 0.8744, 0.1389, 0.574], ["Ti", 0.6388, 0.1956, 0.8172], ["O", 0.2987, 0.385, 0.6415], ["O", 0.8433, 0.8747, 0.4745], ["O", 0.1378, 0.5253, 0.6813], ["Ti", 0.3773, 0.5894, 0.5925], ["O", 0.5424, 0.1734, 0.9696], ["O", 0.9423, 0.9662, 0.8126], ["O", 0.3706, 0.2073, 0.7194], ["O", 0.2066, 0.4981, 0.9545], ["O", 0.3546, 0.6201, 0.6477], ["Dy", 0.5798, 0.0701, 0.915], ["O", 0.5616, 0.0681, 0.7231], ["Dy", 0.8058, 0.0379, 0.6277], ["O", 0.928, 0.5796, 0.5682], ["O", 0.2382, 0.8535, 0.6156], ["O", 0.0186, 0.7082, 0.9558], ["O", 0.7185, 0.2233, 0.5015], ["O", 0.0407, 0.5414, 0.8894], ["O", 0.5923, 0.7216, 0.7289], ["Ti", 0.3939, 0.8721, 0.5927], ["Ti", 0.6496, 0.6154, 0.5179], ["Ti", 0.9413, 0.8595, 0.691], ["O", 0.8806, 0.8652, 0.9791], ["O", 0.0443, 0.7768, 0.5766], ["Dy", 0.8447, 0.031, 0.7624], ["O", 0.6518, 0.7468, 0.4835], ["Ti", 0.7271, 0.5084, 0.8131], ["Dy", 0.881, 0.4701, 0.9112], ["O", 0.7926, 0.9085, 0.6855], ["Ti", 0.5254, 0.2128, 0.7062], ["O", 0.6857, 0.705, 0.5623], ["O", 0.3726, 0.8736, 0.4621], ["O", 0.9761, 0.1897, 0.7768], ["O", 0.7323, 0.169, 0.7771], ["O", 0.5863, 0.7194, 0.8398], ["Dy", 0.6634, 0.8863, 0.5348], ["O", 0.5782, 0.5387, 0.7878], ["Ti", 0.595, 0.3796, 0.61], ["Ti", 0.767, 0.252, 0.5542], ["O", 0.0045, 0.218, 0.9491], ["O", 0.9982, 0.9608, 0.6388], ["O", 0.0116, 0.3812, 0.6237], ["O", 0.0143, 0.5046, 0.4991], ["O", 0.2998, 0.9714, 0.5523], ["O", 0.5598, 0.7284, 0.9549], ["Ti", 0.6172, 0.3726, 0.8861], ["Dy", 0.3422, 0.4146, 0.9078], ["O", 0.2552, 0.7336, 0.9476], ["O", 0.9842, 0.0244, 0.7144], ["Ti", 0.4034, 0.0692, 0.527], ["Dy", 0.5606, 0.5156, 0.7214], ["O", 0.3939, 0.9088, 0.9747], ["O", 0.6974, 0.1211, 0.8635], ["O", 0.1136, 0.3969, 0.7816], ["O", 0.8588, 0.4234, 0.8005], ["Ti", 0.5045, 0.8708, 0.8518], ["O", 0.5044, 0.2623, 0.8922], ["O", 0.9212, 0.3272, 0.5513], ["O", 0.2398, 0.2499, 0.908], ["O", 0.04, 0.9783, 0.5101], ["O", 0.3858, 0.3754, 0.9796], ["O", 0.7422, 0.5332, 0.8687], ["O", 0.877, 0.3605, 0.466], ["Ti", 0.9885, 0.2362, 0.5999], ["Ti", 0.9726, 0.834, 0.9139], ["Ti", 0.6363, 0.7582, 0.782], ["O", 0.3865, 0.0459, 0.6299], ["Ti", 0.0502, 0.3848, 0.6771], ["O", 0.5226, 0.5362, 0.4987], ["O", 0.7224, 0.4091, 0.5666], ["Dy", 0.1788, 0.7685, 0.7635], ["O", 0.3834, 0.7795, 0.865], ["O", 0.5021, 0.2411, 0.6471], ["O", 0.2017, 0.0471, 0.872], ["Ti", 0.9669, 0.3414, 0.7702], ["O", 0.75, 0.0437, 0.9483], ["O", 0.2831, 0.6242, 0.7929], ["O", 0.1929, 0.7258, 0.4891], ["O", 0.2613, 0.1705, 0.7968], ["O", 0.2213, 0.9367, 0.7852], ["Dy", 0.9028, 0.7823, 0.8109], ["O", 0.4831, 0.4715, 0.5866], ["O", 0.1934, 0.7906, 0.6925], ["O", 0.9267, 0.1808, 0.6496], ["O", 0.5199, 0.9607, 0.5699], ["O", 0.3914, 0.906, 0.7163], ["Ti", 0.5228, 0.103, 0.6106], ["O", 0.3778, 0.4676, 0.7228], ["Dy", 0.8647, 0.7423, 0.5966], ["O", 0.2221, 0.5862, 0.582], ["O", 0.8939, 0.4037, 0.9815], ["O", 0.9799, 0.9877, 0.9125], ["Dy", 0.6752, 0.705, 0.9024], ["O", 0.7587, 0.5658, 0.9514], ["Ti", 0.1633, 0.6382, 0.9218], ["O", 0.741, 0.8703, 0.7771], ["O", 0.0566, 0.6856, 0.8045], ["O", 0.4212, 0.7268, 0.5701], ["Dy", 0.4238, 0.6018, 0.8361], ["O", 0.1275, 0.2497, 0.6864], ["O", 0.3345, 0.3864, 0.8363], ["Dy", 0.2754, 0.8879, 0.9053], ["O", 0.7747, 0.5483, 0.4986], ["O", 0.2675, 0.5767, 0.8812], ["Dy", 0.1357, 0.6973, 0.6373], ["O", 0.3041, 0.1534, 0.4929], ["O", 0.9738, 0.8114, 0.7414], ["Dy", 0.1388, 0.5402, 0.8294], ["Dy", 0.2938, 0.1998, 0.6533], ["O", 0.8563, 0.7732, 0.8831], ["O", 0.6171, 0.8876, 0.892], ["O", 0.3719, 0.3748, 0.4698], ["Dy", 0.3523, 0.1761, 0.8563], ["O", 0.9542, 0.73, 0.6557], ["O", 0.4461, 0.8413, 0.6448], ["Ti", 0.2953, 0.4969, 0.6764], ["Ti", 0.8774, 0.4723, 0.5349], ["Dy", 0.1037, 0.64, 0.5353], ["O", 0.6257, 0.4551, 0.6538], ["O", 0.1188, 0.1483, 0.6038], ["Dy", 0.0999, 0.0691, 0.8133], ["O", 0.5161, 0.4964, 0.8927], ["O", 0.9398, 0.3825, 0.7159], ["O", 0.7686, 0.6526, 0.7934], ["O", 0.4529, 0.1747, 0.5617], ["Ti", 0.1263, 0.1421, 0.9104], ["Dy", 0.8598, 0.139, 0.9004], ["O", 0.2067, 0.0351, 0.6786], ["O", 0.665, 0.2108, 0.5955], ["Dy", 0.3847, 0.032, 0.7666]]}, "definitions": "The barrier for holes is the channel's valence edge less the insulator's, and that for electrons is the insulator's conduction edge less the channel's. By our own rule, the glass's valence edge passes over one filled level for every 20 anions, which in oxides usually puts it 0.2 to 0.7 eV under the highest, and with nitrogen can put it further. Its conduction edge passes over up to as many empty levels that are spread over fewer than ten atoms.", "notes_on_the_results": {"caveats": ["The channel has next to no gap in this calculation, and any that the real one has would lower the barrier for electrons."]}, "run_times": ["r²SCAN and HSE06 on the channel's crystal in our DFT code (8 atoms): 55 s on 16 vCPUs (Intel Xeon).", "melt, quench and vibrations of the glass with PET-MAD, 6 runs (99 atoms): 981 to 2,025 s each on 4 vCPUs (AMD EPYC, Intel Xeon).", "r²SCAN relaxation of the glass in our DFT code, 6 runs (99 atoms): 337 to 877 s each on 16 vCPUs (Intel Xeon).", "levels of the glass in our DFT code, once with HSE06 and twice with dielectric-dependent PBE0, 6 runs (99 atoms): 221 to 530 s each on 16 vCPUs (AMD EPYC, Intel Xeon).", "melt and quench of the insulator on the channel with PET-MAD, 10 runs (236 atoms): 574 to 1,165 s each on 16 vCPUs (AMD EPYC, Intel Xeon).", "r²SCAN relaxation of the stack in our DFT code, 10 runs (236 atoms): 508 to 1,145 s each on 16 vCPUs (Intel Xeon)."]}